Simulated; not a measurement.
{"material": "ScPd on O-terminated diamond(110)", "family": "contacts to diamond", "design": {"semiconductor": "diamond", "face": "(110)", "contact": "ScPd", "termination": "O"}, "name": "ScPd on O-terminated diamond(110)", "semiconductor": "diamond", "semiconductor_face": "(110)", "contact": "ScPd", "contact_structure": "relaxed from COD 1523179", "contact_space_group": "Pm-3m", "spin": "none, so any magnetic order is left out", "terminating_element": "O", "segregated_element": null, "method": "Periodic cells of alternating semiconductor and contact, each with two interfaces and its own orientation of the contact, which takes the strain. The learned potential PET-MAD chose each cell's endings and arrangement. Our DFT code then relaxed all but the semiconductor's middle in r²SCAN (PAW, 480 eV). A barrier joins r²SCAN's Fermi level to the bulk's HSE06 band edges through the electrostatic potential in that middle, with spin–orbit coupling in the valence edge. It and the interface energy are means of the cell's two interfaces. The interface energy is against the bulk semiconductor and the strained contact, whose strain energy is the learned potential's, at the chemical potentials given, which are in the middle of any range that is left free, and against the pure element for any added atoms. That with no reservoir has each cell at the potentials that favour it least, of those that the two crystals allow. A relaxation has settled once its forces are under 0.12 eV/Å and the next step promises under 0.03 eV, or once they are under 0.35 eV/Å and two steps have gained under 0.03 eV.", "check_against_measurements": {"summary": "This method failed its comparison with measurements on such contacts. Against published hole barriers of 38 contacts on bare or terminated diamond, it was 0.62 eV off (root mean square), and 0.31 eV too high on average. The difference between two contacts or terminations was 0.66 eV off, which ties with the 0.67 eV of predicting none. Compounds and interface energies are unchecked. That comparison came before terminated faces were made to keep their order, and a rerun of most of those cases was no better. The calculated gap is 5.30 eV, against a measured 5.47 (as quoted by Baumann and Nemanich, Journal of Applied Physics 83, 2072, 1998). So these values are this method's, and aren't known to be a real contact's.", "properties": {}}, "notes": ["with one cell, the barrier is that of the arrangement found, and another search could give a different one", "the interface energy includes the added atoms' binding, against their own gas or crystal, so it can be negative", "every interface is clean and at 0 K; the search lets the outer 3 to 4 Å of each crystal mix, which for a reactive metal can take up most or all of the contact, as that may be only 11 Å thick", "the search is short and can miss the lowest arrangement, and the barriers have no image lowering or band bending", "the k-mesh is shifted to leave out the zone's centre, so states at a band's very edge aren't sampled; a negative barrier means that the Fermi level lies in the band, and its size is rough", "VASP supplied the band edges' small steps from the k-mesh to the true extrema, and the spin–orbit shift", "each face has one terminating atom for each of its outer atoms, and the search favoured arrangements that keep that layer on it under the contact"], "electron_barrier_eV": 4.23, "hole_barrier_eV": 1.06, "hse06_band_gap_eV": 5.3, "interface_energy_J_per_m2": -2.48, "interface_energy_with_no_reservoir_J_per_m2": -1.93, "values_are": "means over the cells", "cells_without_a_result": 0, "barrier_standard_error_eV": 0.52, "barrier_standard_error_is": "from the 0.52 eV by which such a contact's cells usually scatter", "chemical_potentials_against_the_elements_eV": {"C": 0.0, "Sc": -0.93, "Pd": -0.93}, "cells": [{"contact_face": "(110)", "contact_strains_percent": [-6.4, -6.4], "area_angstrom2": 26.9, "formula": "C90O12Pd10Sc12", "electron_barrier_eV": 4.23, "hole_barrier_eV": 1.06, "interface_energy_J_per_m2": -2.48, "rough_electron_barriers_at_the_semiconductors_upper_and_lower_faces_from_the_field_in_its_middle_eV": [3.87, 4.6], "k_mesh": [6, 4, 1], "largest_force_eV_per_angstrom": 0.234, "relaxation_settled": true, "thickest_mixed_layer_angstrom": 0.0, "contact_atoms": 22, "contact_atoms_over_3.6_angstrom_from_the_semiconductors": 18, "structure_from_the_learned_potential": {"lattice_angstrom": [[2.518, 3.561, 0.0], [-5.035, 3.561, 0.0], [-0.865, 0.259, 36.344]], "species": ["Sc", "Sc", "Pd", "Pd", "Sc", "Sc", "O", "O", "O", "O", "O", "O", "C", "C", "C", "C", "C", "C", "C", "C", "C", "C", "C", "C", "C", "C", "C", "C", "C", "C", "C", "C", "C", "C", "C", "C", "C", "C", "C", "C", "C", "C", "C", "C", "C", "C", "C", "C", "C", "C", "C", "C", "C", "C", "C", "C", "C", "C", "C", "C", "C", "C", "C", "C", "C", "C", "C", "C", "C", "C", "C", "C", "C", "C", "C", "C", "C", "C", "C", "C", "C", "C", "C", "C", "C", "C", "C", "C", "C", "C", "C", "C", "C", "C", "C", "C", "C", "C", "C", "C", "C", "C", "O", "O", "O", "O", "O", "O", "Sc", "Sc", "Pd", "Pd", "Pd", "Pd", "Sc", "Sc", "Pd", "Pd", "Sc", "Sc", "Pd", "Pd", "Sc", "Sc"], "cartesian_positions_angstrom": [[-0.648, 4.026, -13.66], [-3.209, 5.748, -13.528], [-0.654, 1.321, -13.441], [-3.154, 3.083, -13.389], [-1.559, 6.382, -10.57], [-0.863, 2.61, -10.539], [-1.201, 4.531, -9.768], [-3.831, 4.566, -9.763], [-1.276, 0.958, -9.656], [-2.517, 2.736, -9.251], [0.097, 2.667, -9.006], [-2.572, 6.211, -9.041], [-3.796, 4.393, -8.289], [-1.247, 4.38, -8.281], [1.26, 4.384, -8.229], [-2.518, 3.545, -8.176], [-2.533, 7.097, -8.076], [0.009, 3.549, -8.051], [-1.266, 1.803, -6.963], [-1.269, 5.355, -6.982], [-3.783, 5.35, -6.95], [-2.528, 2.67, -6.925], [-2.525, 6.228, -6.867], [-0.006, 2.669, -6.845], [-1.26, 4.449, -5.689], [-1.258, 0.884, -5.678], [-3.777, 4.444, -5.678], [-2.521, 3.563, -5.668], [-0.001, 3.566, -5.634], [2.519, 3.557, -5.638], [-2.518, 2.672, -4.406], [-1.258, 5.346, -4.417], [1.258, 1.784, -4.407], [-1.264, 1.781, -4.412], [-0.006, 2.673, -4.395], [-2.52, 6.232, -4.39], [-2.518, 3.561, -3.147], [-1.259, 4.451, -3.147], [-2.518, 7.121, -3.147], [-3.777, 4.451, -3.147], [0.0, 3.561, -3.147], [-1.259, 0.89, -3.147], [-1.259, 5.341, -1.888], [-2.518, 2.67, -1.888], [-3.777, 5.341, -1.888], [-2.518, 6.231, -1.888], [-1.259, 1.78, -1.888], [0.0, 2.67, -1.888], [-2.518, 3.561, -0.629], [-1.259, 4.451, -0.629], [-2.518, 7.121, -0.629], [-3.777, 4.451, -0.629], [0.0, 3.561, -0.629], [1.259, 4.451, -0.629], [-1.259, 5.341, 0.629], [-2.518, 2.67, 0.629], [-3.777, 5.341, 0.629], [-2.518, 6.231, 0.629], [-1.259, 1.78, 0.629], [0.0, 2.67, 0.629], [-2.518, 3.561, 1.888], [-1.259, 4.451, 1.888], [-2.518, 7.121, 1.888], [-3.777, 4.451, 1.888], [0.0, 3.561, 1.888], [1.259, 4.451, 1.888], [-1.259, 5.341, 3.147], [-2.518, 2.67, 3.147], [-3.777, 5.341, 3.147], [-2.518, 6.231, 3.147], [-1.259, 1.78, 3.147], [0.0, 2.67, 3.147], [-1.256, 4.451, 4.395], [-2.513, 3.559, 4.398], [0.002, 3.557, 4.407], [1.261, 4.448, 4.401], [-0.0, -0.003, 4.413], [-3.776, 4.448, 4.407], [-2.521, 2.674, 5.65], [-1.253, 5.341, 5.64], [-1.261, 1.782, 5.655], [0.0, 2.665, 5.668], [-2.514, 6.228, 5.682], [1.256, 1.778, 5.69], [-2.519, 3.57, 6.891], [-1.258, 4.456, 6.882], [-1.257, 0.887, 6.907], [0.006, 3.555, 6.93], [-0.007, 0.004, 6.961], [-3.774, 4.446, 6.966], [-2.514, 2.649, 8.106], [-1.261, 5.353, 8.113], [-1.257, 1.786, 8.135], [0.012, 2.639, 8.218], [-2.523, 6.225, 8.247], [-3.761, 5.337, 8.272], [-1.256, 4.453, 9.287], [-2.459, 3.518, 9.3], [-1.311, 0.937, 9.338], [-0.008, 3.61, 9.425], [-0.048, 0.076, 9.553], [-3.721, 4.352, 9.568], [-1.364, 5.127, 10.421], [-2.229, 2.848, 10.536], [-1.417, 1.674, 10.549], [-0.033, 3.266, 10.779], [2.301, 3.284, 10.851], [-3.568, 4.688, 10.911], [-1.552, 4.188, 12.013], [1.1, 2.573, 12.145], [-3.984, 3.324, 13.25], [-1.555, 1.63, 13.302], [-2.756, 5.132, 14.979], [-0.243, 3.362, 15.052], [-0.236, 0.684, 15.397], [-2.776, 2.477, 15.467], [-1.489, 1.564, 18.105], [-4.024, 3.354, 18.11], [-1.496, 4.241, 17.713], [1.024, 2.457, 17.665], [-0.229, 3.348, 20.203], [-2.764, 5.131, 20.193], [-2.745, 2.465, 20.404], [-0.239, 0.665, 20.463]]}, "structure_relaxed_in_r2scan": {"lattice_angstrom": [[2.518, 3.561, 0.0], [-5.035, 3.561, 0.0], [-0.621, 0.444, 36.607]], "species": ["Sc", "Sc", "Pd", "Pd", "Sc", "Sc", "O", "O", "O", "O", "O", "O", "C", "C", "C", "C", "C", "C", "C", "C", "C", "C", "C", "C", "C", "C", "C", "C", "C", "C", "C", "C", "C", "C", "C", "C", "C", "C", "C", "C", "C", "C", "C", "C", "C", "C", "C", "C", "C", "C", "C", "C", "C", "C", "C", "C", "C", "C", "C", "C", "C", "C", "C", "C", "C", "C", "C", "C", "C", "C", "C", "C", "C", "C", "C", "C", "C", "C", "C", "C", "C", "C", "C", "C", "C", "C", "C", "C", "C", "C", "C", "C", "C", "C", "C", "C", "C", "C", "C", "C", "C", "C", "O", "O", "O", "O", "O", "O", "Sc", "Sc", "Pd", "Pd", "Pd", "Pd", "Sc", "Sc", "Pd", "Pd", "Sc", "Sc", "Pd", "Pd", "Sc", "Sc"], "cartesian_positions_angstrom": [[-0.855, 3.816, -13.945], [-3.42, 5.56, -13.565], [-0.91, 1.153, -13.348], [-3.346, 2.881, -13.436], [-1.594, 6.38, -10.586], [-0.925, 2.694, -10.575], [-1.201, 4.549, -9.731], [-3.872, 4.558, -9.713], [-1.235, 1.033, -9.591], [-2.532, 2.775, -9.269], [0.097, 2.71, -9.042], [-2.59, 6.197, -9.033], [-3.8, 4.406, -8.274], [-1.252, 4.403, -8.272], [1.27, 4.426, -8.23], [-2.525, 3.553, -8.176], [-2.532, 7.069, -8.071], [0.014, 3.544, -8.064], [-1.25, 1.808, -6.96], [-1.255, 5.359, -6.975], [-3.783, 5.348, -6.948], [-2.516, 2.676, -6.933], [-2.522, 6.225, -6.861], [0.009, 2.681, -6.856], [-1.253, 4.443, -5.691], [-1.253, 0.887, -5.677], [-3.772, 4.438, -5.68], [-2.513, 3.554, -5.674], [0.006, 3.561, -5.635], [2.522, 3.552, -5.639], [-2.512, 2.673, -4.409], [-1.253, 5.342, -4.418], [1.265, 1.782, -4.41], [-1.254, 1.785, -4.413], [0.005, 2.674, -4.393], [-2.512, 6.232, -4.393], [-2.518, 3.561, -3.147], [-1.259, 4.451, -3.147], [-2.518, 7.121, -3.147], [-3.777, 4.451, -3.147], [0.0, 3.561, -3.147], [-1.259, 0.89, -3.147], [-1.259, 5.341, -1.888], [-2.518, 2.67, -1.888], [-3.777, 5.341, -1.888], [-2.518, 6.231, -1.888], [-1.259, 1.78, -1.888], [0.0, 2.67, -1.888], [-2.518, 3.561, -0.629], [-1.259, 4.451, -0.629], [-2.518, 7.121, -0.629], [-3.777, 4.451, -0.629], [0.0, 3.561, -0.629], [1.259, 4.451, -0.629], [-1.259, 5.341, 0.629], [-2.518, 2.67, 0.629], [-3.777, 5.341, 0.629], [-2.518, 6.231, 0.629], [-1.259, 1.78, 0.629], [0.0, 2.67, 0.629], [-2.518, 3.561, 1.888], [-1.259, 4.451, 1.888], [-2.518, 7.121, 1.888], [-3.777, 4.451, 1.888], [0.0, 3.561, 1.888], [1.259, 4.451, 1.888], [-1.259, 5.341, 3.147], [-2.518, 2.67, 3.147], [-3.777, 5.341, 3.147], [-2.518, 6.231, 3.147], [-1.259, 1.78, 3.147], [0.0, 2.67, 3.147], [-1.259, 4.455, 4.399], [-2.515, 3.563, 4.398], [0.002, 3.563, 4.406], [1.26, 4.453, 4.406], [-0.002, 0.002, 4.413], [-3.776, 4.45, 4.414], [-2.519, 2.676, 5.648], [-1.258, 5.344, 5.646], [-1.256, 1.785, 5.656], [0.004, 2.672, 5.672], [-2.516, 6.236, 5.683], [1.26, 1.786, 5.682], [-2.52, 3.57, 6.895], [-1.264, 4.458, 6.886], [-1.252, 0.895, 6.911], [0.009, 3.566, 6.931], [0.0, 0.015, 6.956], [-3.772, 4.46, 6.962], [-2.524, 2.653, 8.11], [-1.272, 5.361, 8.108], [-1.255, 1.802, 8.134], [0.012, 2.66, 8.227], [-2.531, 6.241, 8.241], [-3.762, 5.347, 8.275], [-1.271, 4.456, 9.276], [-2.47, 3.527, 9.299], [-1.309, 0.947, 9.345], [-0.01, 3.633, 9.432], [-0.048, 0.073, 9.56], [-3.728, 4.367, 9.561], [-1.395, 5.152, 10.388], [-2.233, 2.859, 10.53], [-1.365, 1.695, 10.535], [-0.041, 3.327, 10.804], [2.296, 3.295, 10.871], [-3.584, 4.713, 10.9], [-1.572, 4.229, 11.992], [1.093, 2.583, 12.135], [-4.02, 3.364, 13.218], [-1.544, 1.638, 13.251], [-2.769, 5.161, 14.989], [-0.256, 3.387, 14.992], [-0.252, 0.712, 15.386], [-2.784, 2.498, 15.418], [-1.481, 1.57, 18.196], [-4.046, 3.383, 18.215], [-1.503, 4.26, 17.639], [1.018, 2.475, 17.604], [-0.219, 3.345, 20.116], [-2.791, 5.162, 20.141], [-2.755, 2.477, 20.513], [-0.263, 0.686, 20.752]]}}], "notes_on_the_results": {"notes": ["the search could add or remove atoms at the chemical potentials given, as if from a reservoir, and the interface energy includes what that gained; had the two crystals been their only source, with pure elements left over, the same cells would give −1.93 J/m², or less if those elements reacted in turn"]}, "run_times": ["structure search with the learned potential PET-MAD, 2 runs (124 to 225 atoms): 1,078 to 1,895 s each on 16 vCPUs (AMD EPYC).", "r²SCAN relaxation in our DFT code (124 atoms): 323 s on 16 vCPUs (AMD EPYC).", "r²SCAN single point in our DFT code (124 atoms): 171 s on 16 vCPUs (AMD EPYC)."]}